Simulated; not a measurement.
{"formula": "Ba2ThTiS6", "space_group": "C2/m", "property": "spin–orbit splittings at the band edges", "method": {"name": "r²SCAN with spin–orbit coupling", "program": "dft", "known_error": "In our tests on 11 semiconductors with no atom heavier than tellurium, r²SCAN's split-off energies were typically 5% under the measured ones (in Carrier and Wei, arXiv:cond-mat/0403409), while its gaps are usually too narrow, and its spin splittings have had only one test against measurement (Sakano et al., arXiv:1205.3005)."}, "notes": ["The bands, and so the gap, were made self-consistent with spin–orbit coupling, with no atom moved.", "The crystal has an inversion, which with time reversal keeps every level twofold, so no band's spins are split.", "Coordinates of k are in the reciprocal axes of the conventional cell."], "caution": "The crystal's structure or ground state is in some doubt; see the notes after the results.", "values": {"r²SCAN_gap_without_the_coupling_eV": 1.09, "r²SCAN_gap_with_the_coupling_eV": 1.09, "valence_top_at": "zone-boundary point k = (1, 0, 0)", "conduction_bottom_at": "zone-boundary point k = (1, 0, 0)", "valence_spin_splitting_meV": 0, "valence_spin_splitting_coefficient_α_eV_Å": 0, "conduction_spin_splitting_meV": 0, "conduction_spin_splitting_coefficient_α_eV_Å": 0}, "structure": {"cell": {"a": 12.291, "b": 7.092, "c": 7.274, "beta": 125.22}, "sites": [["Ba", "4i", 0.2457, 0, 0.7373], ["Th", "2a", 0, 0, 0], ["Ti", "2d", 0, 0.5, 0.5], ["S", "4i", 0.2659, 0, 0.1895], ["S", "8j", 0.0417, 0.262, 0.3082]], "relaxed_in": "r²SCAN+rVV10", "starting_structure": "a calculated one from the Alexandria database"}, "ground_state": {"method": "r²SCAN+rVV10", "program": "dft", "energy_above_hull_meV_per_atom": 81, "magnetic_order": "none"}, "notes_on_the_results": {"notes": ["Without the coupling, neither edge is a threefold level that lies clear of the other bands, so no split-off energy is given.", "The remaining notes are on the crystal's structure and ground state.", "At its size, the gap in r²SCAN+rVV10 is typically 20 to 40% too narrow, by our tests, and can be under half the real one."]}, "run_times": {"this_property": ["r²SCAN single point, 2 runs (10 atoms): 17 s (48 k-points) and 18 s (144 k-points) on 4 vCPUs.", "r²SCAN single point with band energies (10 atoms, 48 k-points, bands at 77 k-points): 5 s on 16 vCPUs (Intel Xeon).", "r²SCAN single point with band energies (10 atoms, 48 k-points, bands at 10 k-points): 18 s on 4 vCPUs (Intel Xeon).", "r²SCAN+SOC single point with band energies (10 atoms, 48 k-points, with a search for the band edges over many further k-points): 13 s on 16 vCPUs (Intel Xeon).", "Together these used 8.3 vCPU-minutes."]}}